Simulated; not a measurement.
{"molecule": "WOBr", "what": "The cross section and rate for the ionisation of bromooxotungsten by electrons, with its polarisability, in the gas", "formula": "BrOW", "about": "Each species is calculated as one molecule in vacuum, in its lowest form found. Molecules are chosen to fill series, and some have never been made.", "series": ["The ions of MOBr, in the gas", "The ions of W(O)X, in the gas", "The ions of WOₙBr, in the gas", "The ions of WOBrₙ, in the gas"], "method": {"structure": "The lowest form found of the neutral, a quartet, from starts that the learned potential OrbMol-v2 proposed. It was relaxed in ωB97X-D3(BJ), in PySCF.", "cross_section": "The binary-encounter-Bethe (BEB) model of Kim and Rudd (Phys. Rev. A 50, 3954), a formula with no fitted constant, on the binding and kinetic energies of Hartree–Fock orbitals from PySCF 2.15.1. Those are in def2-TZVP. The level with the largest share (96%) of the orbital that ωB97X-D3(BJ)'s ion lacks is moved to ωB97M-V's vertical ionisation energy, as is any that lies above that, and the others keep Hartree–Fock's energies, which are often too deep. The rates depend strongly on those levels, so they're rougher than the peak. It's the total over all the ions that a collision gives, but leaves out excitation followed by autoionisation. Orbitals of like energies are listed together. Atoms beyond Ne have that basis uncontracted, and SBKJC core potentials, after Huo and Kim (Chem. Phys. Lett. 319, 576). Ionisation from those cores is left out.", "on_G₀W₀'s_levels": "The same sum, on ωB97X-D3(BJ)'s orbitals in that basis, with their binding energies from PySCF's G₀W₀ (density-fitted, by analytic continuation), and with no level moved. Each estimates a band of the photoelectron spectrum, without spin–orbit coupling, though beyond about 20 eV a real band often breaks up into satellites. Levels that DFT puts deeper than 40 eV only keep DFT's energies, and are marked so. A level's make-up is Löwdin's, in the free atoms' orbitals. Each spin has levels of its own, which only roughly stand for the ion's multiplets.", "dipole_and_polarisability": "ωB97M-V without its VV10 term, in PySCF, with all electrons in x2c-TZVPPall and diffuse functions. The polarisability is the electronic part alone, from the dipole in small static fields."}, "checks_against_measurements": ["On 1 measured peak cross section of a transition metal's compound, BEB on Hartree–Fock's levels is off by 0.30 Å² (2.0%), but that is too few to judge. BEB on G₀W₀'s levels is off by 9.7%.", "The rates, and the cross sections away from the peak, aren't checked.", "On 23 measured first photoelectron bands of transition metals' compounds (mostly closed shells), G₀W₀ is off by a mean of 0.25 eV (2.6%) and at most 0.7 eV, which passes the limit of 5% that was set beforehand. Their deeper levels aren't checked.", "On 16 measured polarisabilities (of hydrides, halides, three metallocenes and OsO4), ωB97M-V is off by a mean of 0.31 Å³ (3.6%), which passes the limit of 6% that was set beforehand, as do its trends. It had no case like this one, so this counts as unchecked."], "vertical_ionisation_energy_eV": {"ωB97M-V": 8.96, "PBE0-D3(BJ)": 9.0, "r²SCAN-D4": 8.96, "B2GP-PLYP-D3(BJ)": 8.84, "CCSD(T)": 8.91}, "Hartree–Fock_orbitals_[binding_eV,kinetic_eV,electrons]": [[9.8, 28.5, 1, "moved to the ionisation energy"], [10.9, 33.2, 1], [11.2, 34.3, 1], [12.0, 18.2, 2], [12.2, 27.7, 1], [12.6, 33.3, 1], [13.0, 26.9, 1], [13.1, 31.7, 1], [13.5, 42.6, 1], [14.2, 45.4, 1], [15.5, 57.8, 2], [15.9, 55.1, 1], [16.1, 62.2, 1], [28.1, 14.4, 2], [32.9, 79.6, 1], [34.9, 84.2, 1], [52.2, 51.3, 2], [54.9, 49.2, 1], [57.5, 49.1, 3], [93.9, 36.9, 1], [96.9, 36.2, 1], [560.3, 794.6, 2]], "BEB_cross_section_Å²": {"10 eV": 0.0961, "12 eV": 0.384, "15 eV": 1.68, "20 eV": 4.04, "30 eV": 6.95, "50 eV": 9.13, "70 eV": 9.54, "100 eV": 9.25, "200 eV": 7.36, "500 eV": 4.34, "1000 eV": 2.64}, "its_peak": {"eV": 72, "Å²": 9.54}, "BEB_rate_coefficient_for_Maxwellian_electrons_m³_per_s": {"kT = 2 eV": {"value": 2.8e-16, "with_the_methods'_highest_and_lowest_ionisation_energies": [2.7e-16, 2.9e-16]}, "kT = 3 eV": {"value": 2.2e-15, "with_the_methods'_highest_and_lowest_ionisation_energies": [2.2e-15, 2.3e-15]}, "kT = 5 eV": {"value": 1.4e-14, "with_the_methods'_highest_and_lowest_ionisation_energies": [1.4e-14, 1.4e-14]}, "kT = 10 eV": {"value": 7.1e-14, "with_the_methods'_highest_and_lowest_ionisation_energies": [7.1e-14, 7.1e-14]}}, "on_G₀W₀'s_levels": {"G₀W₀_levels_[binding_eV,kinetic_eV,electrons,make-up]": [[9.0, 30.2, 1, "40% W 6s, 34% W 5d"], [9.4, 41.5, 1, "79% W 5d"], [9.7, 39.4, 1, "77% W 5d"], [11.4, 19.5, 1, "91% Br 4p"], [11.4, 23.5, 2, "86% Br 4p"], [11.6, 23.3, 1, "74% Br 4p, 20% W 5d"], [12.0, 33.3, 1, "63% Br 4p, 28% O 2p"], [12.3, 30.8, 1, "58% Br 4p, 21% O 2p"], [13.4, 53.6, 4, "66% O 2p, 27% W 5d"], [13.9, 51.1, 1, "51% O 2p, 22% Br 4p"], [14.2, 50.5, 1, "49% O 2p, 23% W 5d"], [23.9, 15.0, 2, "92% Br 4s"], [28.6, 82.9, 2, "80% O 2s"], [48.5, 50.8, 2, "100% W 5p", "DFT's"], [50.8, 49.5, 4, "97% W 5p", "DFT's"], [85.7, 37.2, 2, "98% W 5s", "DFT's"], [523.8, 793.9, 2, "100% O 1s", "DFT's"]], "BEB_cross_section_Å²": {"10 eV": 0.147, "12 eV": 0.726, "15 eV": 2.45, "20 eV": 5.13, "30 eV": 8.32, "50 eV": 10.6, "70 eV": 11.0, "100 eV": 10.6, "200 eV": 8.31, "500 eV": 4.87, "1000 eV": 2.95}, "its_peak": {"eV": 69, "Å²": 11.0}, "BEB_rate_coefficient_for_Maxwellian_electrons_m³_per_s": {"kT = 2 eV": 4.1e-16, "kT = 3 eV": 3.1e-15, "kT = 5 eV": 1.9e-14, "kT = 10 eV": 8.7e-14}, "agreement": "Its first level, at 9.00 eV, is within 1% of ωB97M-V's vertical ionisation energy without its spin–orbit shift. Its peak is 15% above that on Hartree–Fock's levels, and its rate at kT = 3 eV is 41% above theirs."}, "in_ωB97M-V": {"dipole_moment_D": 1.6, "mean_polarisability_Å³": 10.1}, "atoms_in_ωB97X-D3(BJ)_Å": "W 0.000 0.000 0.000; O 1.533 -0.684 0.133; Br -2.090 -0.363 -1.206", "run_times": ["ωB97X-D3(BJ) relaxations of a neutral species, with its vibrations, and its single points in four functionals and with spin–orbit coupling, and its ions at that structure, its Hartree–Fock orbitals and its dipole in small fields, in PySCF (3 atoms): 679 s on 4 vCPUs (AMD EPYC).", "ωB97X-D3(BJ) single points of a neutral and its cation, with the neutral's Hartree–Fock orbitals and G0W0 levels, in PySCF (3 atoms): 30 s on 4 vCPUs (Intel Xeon)."]}